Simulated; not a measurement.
{"material": "amorphous SiO₂/largely crystalline HfO₂ with an oxide layer of 75% Sc and 25% Gd", "family": "dipole layers between amorphous silica and largely crystalline hafnia", "design": {"dopant": "Sc", "codopant": "Gd", "share": 25}, "added_cations_1e14_per_cm2": {"Gd": 1.81, "Sc": 5.44}, "method": "Learned potentials made this structure. NEP89 quenched the two films, and PET-MAD relaxed them, and then, with every mass set to 25 u, melted the middle of the stack at 5000 K, held it at 3200 K for 4.5 ps, cooled it to 1400 K in 9 ps and then to 100 K, and relaxed it. r²SCAN in VASP at 420 eV (PAW, Γ point, dipole correction) then relaxed it for up to 12 steps, towards 0.12 eV/Å. Atoms tagged 0 stayed where the potentials put them, and those tagged 2 moved as one body. A threshold shift is the vacuum step of a blank, which is the same stack with a layer of HfO₂, less this stack's. The learned potential is poor for open 4f shells, so it melted Y in place of Gd, and only the DFT relaxation tells the two apart. There Gd is trivalent, with its 4f electrons held in the core, so their levels are left out of the gap. Our DFT code has no PAW file of Eu, Gd or Yb with 4f in the core, so VASP calculated these cells. The undoped ones are our DFT code's.", "check_against_measurements": "This method missed its check: for six elements, differences between mean shifts were 0.32 V off, where 0.25 was allowed and predicting no change gives 0.44. That supports a large change's direction, and not its size. The other quantities are unchecked. Measured with Gd alone, in other stacks: about −0.35 V from a cap of unknown dose, though +0.11 V without the gate's silicon overlayer (Caraveo-Frescas et al., Applied Physics Letters, 2012). Measured with Sc alone, in other stacks: −0.05 V for a whole film of its oxide, with fixed charge taken out (Adachi et al., ECS Transactions 11(4), 157, 2007).", "limits": "There is no silicon channel, gate metal or fixed charge, and the layer was put at the interface by hand. The potentials have no explicit long-range electrostatics. PET-MAD's energies favour large dipoles more than r²SCAN's do, so it probably exaggerates differences between layers. The slab's free faces can set its gap. The melt's height is fixed by an assumed volume for each oxide, which the added thickness mostly repeats.", "note": "This is one small glass. Its step scatters from glass to glass by 0.6 to 1.2 V, depending on the layer, so only the mean of many is a prediction. A state's shares are of its weight inside VASP's PAW spheres, and another division would give other shares.", "zero_of_the_shifts": "The blank only adds HfO₂ to HfO₂, which should shift nothing, yet its vacuum step lies 0.26 ± 0.05 V from that of the stack with no layer, for an unknown cause. So the zero of these shifts is unsure by about that much, and those from the blank were mostly more negative than the measured ones.", "threshold_shift_of_all_cells_V": {"mean": -0.302, "standard_error": 0.073, "cells": 128, "mean_from_the_stack_with_no_layer": -0.037}, "r2SCAN": {"vacuum_step_hafnia_less_silica_eV": -1.826, "slab_gap_eV": 3.613, "highest_filled_state_shares": {"O": 0.91, "Si": 0.0, "Hf": 0.0, "Sc": 0.01, "Gd": 0.07}, "lowest_empty_state_shares": {"O": 0.15, "Si": 0.0, "Hf": 0.84, "Sc": 0.0, "Gd": 0.0}, "threshold_shift_V": 0.437, "largest_force_left_eV_per_angstrom": 0.195, "dopants": {"Gd": {"effective_coordination_number": 4.8, "oxygen_bond_angstrom": 2.275, "share_of_its_oxygens_on_Si": 0.91, "share_of_its_oxygens_on_Hf": 0.09}, "Sc": {"effective_coordination_number": 4.83, "oxygen_bond_angstrom": 2.093, "share_of_its_oxygens_on_Si": 0.48, "share_of_its_oxygens_on_Hf": 0.6}}, "Si_O_Si_bridges": 38, "oxygens_on_one_Si": 20, "O_O_bonds": 0}, "structure_from_the_learned_potentials": {"cell_angstrom": [10.5, 10.5, 29.0], "elements": "O O O Si O O Si Si O O O O O O Si O O Si Si O O O Si O O Si Si Si Si O O O Si Si O O O O O O O O O Si O Si O O O O O O Si Si Si O Si O Si O Si O O Si O Si Si O O O O O O O Hf O O O Hf O O O Hf O O O O Hf Hf Hf O Hf Hf Hf O Hf Hf O Hf O Hf Hf O O O Hf Hf O O O O O Hf O O O Hf O O O Hf Hf O Hf O Hf Hf O O O O O O O O O Hf O O O O O O O Sc O O O O Sc O O O Sc Sc O O Sc O Gd O O Gd Sc", "tags": "00101011101100111000011000001111010101111000110011001100011111110000110021212221121112122211212111211121221221111212221222212111111222112222121211111111111111111111", "positions_angstrom": [[1.993, 1.491, 9.038], [4.124, 2.274, 7.642], [0.924, 4.922, 15.766], [9.264, 4.665, 6.117], [8.362, 8.542, 14.278], [5.684, 2.677, 5.61], [4.546, 9.834, 9.774], [10.459, 1.767, 13.616], [7.954, 1.182, 10.191], [8.797, 4.752, 7.672], [8.892, 9.364, 10.487], [0.669, 5.831, 9.926], [2.145, 7.383, 8.102], [10.11, 0.345, 8.794], [6.484, 4.105, 12.59], [9.686, 7.68, 12.209], [3.74, 3.81, 9.596], [0.971, 0.713, 8.031], [4.201, 2.12, 6.036], [4.209, 0.537, 5.674], [8.827, 8.846, 6.127], [8.92, 5.553, 15.26], [8.636, 10.474, 9.366], [0.707, 1.694, 6.748], [6.186, 9.282, 6.106], [2.077, 8.446, 6.869], [9.853, 7.606, 6.437], [4.667, 9.713, 6.494], [8.37, 2.314, 11.238], [4.93, 6.355, 9.9], [5.572, 4.099, 13.934], [6.431, 4.474, 9.056], [0.854, 7.152, 9.066], [4.963, 5.426, 14.668], [7.365, 2.613, 7.741], [7.148, 2.67, 12.222], [4.688, 10.034, 8.083], [7.511, 6.906, 10.812], [9.986, 3.013, 14.63], [1.414, 2.93, 17.643], [5.383, 4.388, 11.463], [10.065, 7.369, 8.063], [2.804, 2.816, 5.463], [7.881, 3.848, 8.659], [3.448, 8.983, 10.784], [5.9, 1.344, 19.055], [1.689, 9.894, 7.474], [1.978, 3.761, 7.74], [0.576, 9.878, 12.126], [4.317, 0.778, 10.449], [3.549, 8.567, 6.194], [7.71, 10.076, 8.13], [5.987, 7.409, 10.623], [10.181, 4.637, 14.654], [2.926, 2.761, 8.609], [8.186, 3.61, 5.444], [1.425, 3.113, 6.354], [5.882, 8.882, 9.964], [10.251, 8.85, 11.198], [6.35, 2.719, 18.3], [5.072, 4.717, 9.928], [5.925, 9.63, 15.872], [7.689, 5.18, 12.705], [7.547, 6.119, 15.94], [9.304, 6.249, 5.701], [7.235, 2.443, 6.119], [7.643, 9.903, 6.52], [7.726, 0.898, 5.828], [8.663, 3.597, 10.126], [1.52, 1.829, 13.228], [0.268, 4.088, 5.784], [0.856, 7.983, 5.885], [8.468, 4.83, 23.503], [9.633, 6.468, 17.994], [1.924, 3.078, 23.127], [1.772, 1.338, 19.62], [8.466, 1.331, 23.499], [0.452, 10.079, 21.742], [9.839, 8.328, 22.028], [4.439, 1.351, 19.802], [6.956, 4.953, 16.839], [0.45, 3.08, 21.74], [2.041, 6.925, 15.384], [4.651, 6.588, 18.075], [9.552, 4.793, 19.892], [3.175, 10.085, 21.544], [10.013, 0.4, 14.399], [1.924, 10.078, 23.13], [1.925, 6.577, 23.123], [7.175, 6.578, 23.131], [6.361, 10.455, 18.352], [2.804, 3.098, 19.46], [4.591, 8.33, 22.026], [2.794, 10.004, 19.36], [3.219, 8.33, 23.496], [8.11, 10.005, 19.466], [8.234, 6.608, 19.454], [9.557, 8.388, 19.796], [7.171, 3.078, 23.128], [0.394, 8.127, 15.917], [8.107, 3.214, 19.47], [0.302, 4.788, 18.054], [0.776, 1.329, 23.556], [7.024, 8.223, 19.373], [3.219, 4.828, 23.494], [9.838, 1.328, 22.028], [0.191, 1.304, 18.22], [6.027, 8.332, 23.556], [5.7, 3.077, 21.738], [7.567, 7.523, 16.789], [7.13, 1.366, 20.133], [4.279, 4.822, 16.024], [4.024, 10.049, 15.566], [3.177, 6.58, 21.54], [4.256, 4.761, 19.88], [5.703, 6.58, 21.741], [4.586, 1.328, 22.028], [0.778, 4.831, 23.553], [1.215, 10.095, 17.9], [8.426, 10.079, 21.545], [7.174, 10.079, 23.128], [9.836, 4.829, 22.028], [8.469, 8.328, 23.501], [5.369, 4.654, 18.003], [0.778, 8.326, 23.554], [3.067, 6.601, 19.366], [0.36, 8.213, 17.988], [9.44, 3.097, 17.957], [6.344, 6.401, 14.786], [3.392, 1.43, 15.632], [7.004, 4.977, 19.432], [8.425, 6.579, 21.545], [0.453, 6.578, 21.734], [6.026, 4.828, 23.553], [3.921, 9.967, 17.759], [9.107, 10.138, 17.671], [4.59, 4.828, 22.024], [6.025, 1.328, 23.554], [3.172, 3.074, 21.541], [3.217, 1.33, 23.504], [1.764, 8.234, 19.522], [8.422, 3.082, 21.544], [4.255, 8.398, 19.865], [5.705, 10.08, 21.735], [7.484, 7.253, 12.93], [0.062, 5.141, 13.198], [3.68, 9.796, 13.537], [3.75, 6.26, 13.993], [9.661, 2.053, 12.145], [5.393, 8.542, 18.051], [1.715, 6.551, 17.662], [3.911, 3.211, 17.84], [0.808, 8.408, 10.081], [2.871, 3.152, 16.126], [7.859, 9.355, 15.968], [1.72, 4.813, 19.493], [9.583, 1.232, 19.857], [3.539, 8.004, 12.639], [5.568, 7.579, 12.238], [9.602, 5.567, 11.352], [1.693, 7.808, 13.651], [3.33, 8.22, 15.976], [2.653, 0.464, 11.916], [10.421, 8.938, 13.985]]}, "structure_after_r2SCAN": {"cell_angstrom": [10.5, 10.5, 29.0], "elements": "O O O Si O O Si Si O O O O O O Si O O Si Si O O O Si O O Si Si Si Si O O O Si Si O O O O O O O O O Si O Si O O O O O O Si Si Si O Si O Si O Si O O Si O Si Si O O O O O O O Hf O O O Hf O O O Hf O O O O Hf Hf Hf O Hf Hf Hf O Hf Hf O Hf O Hf Hf O O O Hf Hf O O O O O Hf O O O Hf O O O Hf Hf O Hf O Hf Hf O O O O O O O O O Hf O O O O O O O Sc O O O O Sc O O O Sc Sc O O Sc O Gd O O Gd Sc", "tags": "00101011101100111000011000001111010101111000110011001100011111110000110021212221121112122211212111211121221221111212221222212111111222112222121211111111111111111111", "positions_angstrom": [[1.993, 1.491, 9.038], [4.124, 2.274, 7.642], [1.004, 4.904, 15.643], [9.264, 4.665, 6.117], [8.545, 8.415, 14.226], [5.684, 2.677, 5.61], [4.591, 9.838, 9.744], [10.361, 1.709, 13.677], [7.946, 1.138, 10.193], [8.797, 4.752, 7.672], [8.9, 9.339, 10.481], [0.742, 5.796, 9.865], [2.145, 7.383, 8.102], [10.11, 0.345, 8.794], [6.534, 4.08, 12.551], [9.751, 7.614, 12.141], [3.739, 3.797, 9.612], [0.971, 0.713, 8.031], [4.201, 2.12, 6.036], [4.209, 0.537, 5.674], [8.827, 8.846, 6.127], [9.06, 5.693, 15.046], [8.64, 10.451, 9.359], [0.707, 1.694, 6.748], [6.186, 9.282, 6.106], [2.077, 8.446, 6.869], [9.853, 7.606, 6.437], [4.667, 9.713, 6.494], [8.382, 2.267, 11.225], [4.941, 6.345, 9.883], [5.68, 4.084, 13.931], [6.444, 4.465, 9.081], [0.854, 7.152, 9.066], [5.088, 5.468, 14.56], [7.365, 2.613, 7.741], [7.153, 2.631, 12.193], [4.688, 10.034, 8.083], [7.567, 6.87, 10.693], [9.897, 3.024, 14.606], [1.754, 2.913, 17.439], [5.385, 4.375, 11.471], [10.065, 7.369, 8.063], [2.804, 2.816, 5.463], [7.881, 3.848, 8.659], [3.469, 8.982, 10.69], [6.285, 1.272, 18.751], [1.689, 9.894, 7.474], [1.978, 3.761, 7.74], [0.571, 9.864, 12.122], [4.386, 0.777, 10.441], [3.549, 8.567, 6.194], [7.71, 10.076, 8.13], [6.048, 7.395, 10.539], [10.248, 4.628, 14.551], [2.926, 2.761, 8.609], [8.186, 3.61, 5.444], [1.425, 3.113, 6.354], [5.924, 8.874, 9.904], [10.266, 8.834, 11.17], [6.712, 2.685, 18.048], [5.072, 4.706, 9.932], [6.246, 9.812, 15.416], [7.737, 5.152, 12.627], [7.699, 6.254, 15.765], [9.304, 6.249, 5.701], [7.235, 2.443, 6.119], [7.643, 9.903, 6.52], [7.726, 0.898, 5.828], [8.686, 3.536, 10.104], [1.447, 1.705, 13.4], [0.268, 4.088, 5.784], [0.856, 7.983, 5.885], [8.827, 4.771, 23.23], [9.934, 6.461, 17.757], [2.283, 3.019, 22.854], [2.156, 1.296, 19.377], [8.825, 1.272, 23.226], [0.811, 10.02, 21.469], [10.198, 8.269, 21.756], [4.832, 1.24, 19.522], [7.159, 4.998, 16.584], [0.809, 3.021, 21.467], [2.289, 6.866, 15.234], [4.984, 6.536, 17.903], [9.883, 4.762, 19.639], [3.534, 10.026, 21.271], [9.794, 0.352, 14.459], [2.284, 10.02, 22.857], [2.284, 6.518, 22.85], [7.534, 6.519, 22.858], [6.816, 10.413, 18.003], [3.148, 3.068, 19.203], [4.95, 8.271, 21.753], [3.194, 9.958, 19.096], [3.578, 8.272, 23.223], [8.486, 9.96, 19.231], [8.55, 6.572, 19.207], [9.912, 8.335, 19.578], [7.53, 3.019, 22.855], [0.684, 8.118, 15.771], [8.447, 3.174, 19.218], [0.618, 4.782, 17.828], [1.135, 1.27, 23.283], [7.378, 8.209, 19.258], [3.578, 4.769, 23.221], [10.197, 1.27, 21.755], [0.584, 1.26, 18.01], [6.386, 8.273, 23.283], [6.06, 3.018, 21.465], [7.669, 7.618, 16.682], [7.496, 1.3, 19.855], [4.373, 4.928, 15.924], [4.317, 10.002, 15.352], [3.536, 6.521, 21.267], [4.6, 4.678, 19.637], [6.062, 6.521, 21.468], [4.945, 1.269, 21.755], [1.137, 4.772, 23.28], [1.623, 10.072, 17.66], [8.785, 10.02, 21.272], [7.533, 10.02, 22.855], [10.196, 4.77, 21.756], [8.828, 8.27, 23.228], [5.667, 4.591, 17.792], [1.137, 8.267, 23.281], [3.376, 6.572, 19.118], [0.657, 8.24, 17.795], [9.791, 3.042, 17.754], [6.431, 6.486, 14.65], [3.677, 1.37, 15.43], [7.351, 4.932, 19.163], [8.784, 6.52, 21.272], [0.812, 6.519, 21.461], [6.385, 4.77, 23.28], [4.328, 9.848, 17.501], [9.543, 10.026, 17.486], [4.949, 4.769, 21.751], [6.384, 1.269, 23.281], [3.531, 3.015, 21.268], [3.576, 1.271, 23.231], [2.123, 8.214, 19.272], [8.782, 3.023, 21.271], [4.607, 8.355, 19.633], [6.064, 10.021, 21.462], [7.574, 7.25, 12.83], [0.204, 5.004, 13.079], [3.739, 9.776, 13.385], [3.854, 6.18, 13.793], [9.654, 1.986, 12.157], [5.824, 8.429, 17.854], [2.018, 6.523, 17.438], [4.269, 3.111, 17.595], [0.83, 8.413, 10.065], [3.159, 3.096, 15.902], [8.166, 9.64, 15.694], [2.076, 4.788, 19.242], [9.961, 1.158, 19.62], [3.611, 7.963, 12.494], [5.658, 7.585, 12.155], [9.682, 5.476, 11.279], [1.794, 7.698, 13.493], [3.646, 8.135, 15.683], [2.677, 0.494, 11.892], [10.565, 8.815, 13.904]]}, "run_times": ["melt and quench of 2 cells with the learned potential PET-MAD, 64 runs (164 atoms): 2,049 to 6,253 s each on 4 vCPUs (AMD EPYC, Intel Xeon).", "r²SCAN relaxation in VASP, 128 runs (164 atoms): 1,185 to 4,456 s each on 16 vCPUs (AMD EPYC, Intel Xeon).", "HSE06 single point in VASP, 4 runs (164 atoms): 1,251 to 1,996 s each on 16 vCPUs (AMD EPYC, Intel Xeon)."]}